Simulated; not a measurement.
{"formula": "U2AsN2", "space_group": "P-3m1", "property": "magnetic ground state among collinear orders", "method": {"name": "r²SCAN", "program": "dft", "known_error": "On compounds of Ce, Yb and the actinides in our tests, it told rightly whether a magnet has a net moment or is an antiferromagnet in 29 of 41, and gave moments to 30 of 43 that have no magnetic order."}, "notes": ["The moments are spins alone, and a site's is that within a sphere whose radius is about 0.4 of its atom's shortest bond.", "The values with spin–orbit coupling rest on a further run, with no atom moved and the spins started along c. All the others leave it out.", "The polarisation is averaged over about 0.1 eV.", "A partly filled 5f shell has several states in r²SCAN, and a calculation can end in one that is up to 0.1 eV per atom above the lowest, with another gap and another ranking of the magnetic orders. In our tests, r²SCAN's volumes for metals with moments on uranium ran from 4% too small to 7% too large. In our tests against measurement, r²SCAN bound U₂N₃ too strongly, by 0.12 to 0.15 eV per atom, though it had UN's formation energy right.", "The moments on uranium are the spins alone, without the orbital moment, which opposes the spin and is usually as large or larger. The real moments on uranium, and their order, may be quite different, and in many such metals they vanish.", "r²SCAN can give a metal moments that are too large, or that the real one lacks, and can choose the wrong order."], "caution": "Some of these results are doubtful; see the notes after them.", "values": {"magnetic_order": "ferromagnetic", "kind_of_order_is_decided_in_this_method": true, "net_moment_μB_per_formula_unit": 3.0, "magnetisation_T": 0.4, "site_moments_μB": {"U": 1.31, "As": -0.15, "N": -0.12}, "spin_polarisation_at_fermi_level_percent": 100, "whole_band_gap_of_the_insulating_spin_eV": 1.15, "with_spin_orbit": {"sizes_of_spin_moments_μB": {"U": 1.15, "As": 0.12}, "net_spin_moment_μB_per_formula_unit": 2.73}, "without_it_on_the_same_k_points": {"sizes_of_spin_moments_μB": {"U": 1.31, "As": 0.15}, "net_spin_moment_μB_per_formula_unit": 3.0}, "list_of_orders": [{"order": "parallel spins", "energy_meV_per_magnetic_atom": 0}, {"order": "spins opposed in none of the U–U pairs at 3.60 Å and all at 4.54 Å", "energy_meV_per_magnetic_atom": 19.2}, {"order": "spins opposed in 1/6 of the U–U pairs at 3.60 Å and 1/3 at 4.54 Å", "energy_meV_per_magnetic_atom": 43}, {"order": "spins opposed in all of the U–U pairs at 3.60 Å and none at 4.54 Å", "energy_meV_per_magnetic_atom": 47}]}, "measured": ["The measured ordered moment of its U atoms is 1.6 μB, at 4 K, by neutron diffraction (Leciejewicz et al., Journal of Physics C: Solid State Physics, 1975). In U the orbital moment opposes the spin and is often the larger, so the measured moment can't be compared with a calculated spin, and any nearness of the two is chance. The order that was measured isn't listed here, so this moment says nothing for or against the calculated order.", "An ordered moment that is measured by neutrons includes the orbital part, and in an antiferromagnet is lowered by zero-point fluctuations of the spins, while a calculated one is the spin within a sphere.", "Measured: ordered moment 1.3 μB (for U, 4.2 K)."], "structure": {"cell": {"a": 3.84, "c": 6.803}, "sites": [["U", "2d", "1/3", "2/3", 0.2915], ["As", "1a", 0, 0, 0], ["N", "2d", "1/3", "2/3", 0.6265]], "relaxed_in": "r²SCAN", "starting_structure": "a calculated one from the Materials Project"}, "ground_state": {"method": "r²SCAN", "program": "dft", "energy_above_hull_meV_per_atom": 0}, "notes_on_the_results": {"notes": ["By their coarse meshes of k-points, the list's energies can be several meV off.", "Learned potentials relaxed some other structures of this formula and put them higher, and DFT didn't calculate them, so one may still be lower.", "This is the lowest state found from ten collinear starts. The list's distances and energies, per U, are from rougher runs with fewer k-points, on the structure relaxed from parallel spins. With the two compared states relaxed and with the full k-points, the best other state lies 18.6 meV per U higher. The list leaves out further states, from +85 up.", "It is a half-metal, with its gap in the minority spin. DFT can miss strong correlation in the 5f bands of uranium, so the real states at the Fermi level may be quite different."]}}